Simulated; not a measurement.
{"formula": "La12RhIr6", "space_group": "R-3", "property": "relaxed structure and formation energy", "method": {"name": "r²SCAN", "program": "our DFT code", "known_error": "On alloys and other crystals with few anions or none in our tests, it missed measured formation enthalpies by 0.05 eV per atom and volumes by 1.5% on average. Its competing phases and elements may have used any of our builds. Put on one zero, their energies agreed within 0.13 meV per atom in nine of ten, but about one magnetic run in fifty ended in another state."}, "notes": ["A learned potential took the relaxation's first steps, and DFT finished it. No distortion of lower symmetry was looked for, except any that an order of spins or orbitals brings, so the crystal may be unstable against one.", "The values with spin–orbit coupling rest on a further run, with no atom moved. All the others leave it out. In our tests on six compounds, our DFT code and VASP differed by 0.01 eV per atom on average in the coupling's effect on the formation energy.", "The hull is built from a list of measured and predicted phases of these elements, in the same method. Most of those were relaxed by a learned potential and then loosely by DFT, which in a few left the potential's cell as it was.", "In our tests the cohesive energies of 22 transition metals missed by 0.4 eV per atom on average, and a compound carries its elements' errors in proportion.", "The states at the Fermi level are averaged over about 0.1 eV.", "A label such as La1 counts that element's sites, in the structure's order.", "The formation energy is relative to double hcp La, fcc Rh and fcc Ir.", "Our list of phases has no other structure of this formula, so none was compared."], "values": {"formation_energy_eV_per_atom": -0.709, "energy_above_hull_meV_per_atom": 7, "cohesive_energy_eV_per_atom": 5.73, "band_gap_eV": 0.0, "states_at_fermi_level_per_eV_per_atom": 0.64, "unenhanced_sommerfeld_coefficient_mJ_per_K2_per_mol_of_atoms": 1.52, "density_g_per_cm3": 8.36, "volume_Å3_per_atom": 30.56, "magnetic_order": "none", "formation_energy_with_spin_orbit_eV_per_atom": -0.687, "band_gap_with_spin_orbit_eV": 0.0, "states_at_fermi_level_with_spin_orbit_per_eV_per_atom": 0.64, "dimensions_of_bonding": 3, "is_polar": false, "nearest_neighbours_Å": {"La–Ir": 2.8, "La–Rh": 2.84}, "neighbours": {"La1": "4 Ir at 2.80 to 3.20 Å and 5 La (3 at 3.70 and 2 at 3.73 Å)", "La2": "1 Rh at 2.84 Å, 3 Ir (1 at 2.88, 1 at 2.92 and 1 at 3.36 Å) and 5 La at 3.55 to 3.75 Å", "Rh": "6 La at 2.84 Å [octahedron, angles 83 to 97°]", "Ir": "7 La at 2.80 to 3.36 Å"}, "lowest_mixture_of_other_formulas": [{"formula": "La2Ir", "space_group": "Pnma", "share_of_atoms": 0.474, "formation_energy_eV_per_atom": -0.685, "structure_is_from": "Alexandria"}, {"formula": "La5Ir3", "space_group": "P4/ncc", "share_of_atoms": 0.421, "formation_energy_eV_per_atom": -0.729, "structure_is_from": "the Materials Project"}, {"formula": "LaRh", "space_group": "P6_3/mmc", "share_of_atoms": 0.105, "formation_energy_eV_per_atom": -0.812, "structure_is_from": "Alexandria"}], "energy_above_that_mixture_meV_per_atom": 7}, "structure": {"cell": {"a": 12.851, "c": 12.182}, "sites": [["La", "18f", 0.0223, 0.2141, 0.3927], ["La", "18f", 0.0347, 0.2066, 0.884], ["Rh", "3a", 0, 0, 0], ["Ir", "18f", 0.0456, 0.2642, 0.651]], "relaxed_in": "r²SCAN", "before_relaxation": {"source": "a calculated one from the Alexandria database", "space_group": "R-3", "cell": {"a": 12.924, "c": 12.158}, "sites": [["La", "18f", 0.0232, 0.2143, 0.3927], ["La", "18f", 0.0359, 0.2065, 0.883], ["Rh", "3a", 0, 0, 0], ["Ir", "18f", 0.045, 0.2644, 0.6495]]}}, "notes_on_the_results": {"notes": ["The relaxed crystal is itself among the listed phases, one from Alexandria.", "No lower state came from starting with parallel spins."]}, "run_times": {"relaxation_and_ground_state": ["The learned potential PET-MAD, first guess at the structure, which DFT may not use (19 atoms): 9 s on 4 vCPUs (Intel Xeon).", "Our DFT code, r²SCAN single point (19 atoms, 3×3×3 k-mesh, spin-polarised): 37 s on 4 vCPUs (AMD EPYC).", "Our DFT code, r²SCAN single point, 4 runs (19 atoms): from 10 s (81 k-points, light settings) to 23 s (160 k-points) on 16 vCPUs, summing to 69 s.", "Our DFT code, r²SCAN relaxation (19 atoms, 100 k-points, 8 steps): 42 s on 16 vCPUs (AMD EPYC).", "Our DFT code, r²SCAN single point with band energies (19 atoms, 100 k-points, bands at 79 k-points): 36 s on 16 vCPUs (AMD EPYC).", "Our DFT code, r²SCAN single point with density of states (19 atoms, 54 k-points, 432-point k-mesh for the density of states): 34 s on 16 vCPUs (AMD EPYC).", "Our DFT code, r²SCAN+SOC single point with density of states (19 atoms, 54 k-points, 432-point k-mesh for the density of states): 2.3 min on 16 vCPUs (AMD EPYC).", "Together these used 88 vCPU-minutes."]}}